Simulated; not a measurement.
{"formula": "C8H14O2N2", "space_group": "P-1", "property": "Bader charges", "method": {"name": "r²SCAN+rVV10, with Bader's analysis of the density", "program": "our DFT code", "known_error": "In our tests on over 100 crystals, our DFT code's and VASP's mean charges of an element differed by 0.01 e in the median, and by about 0.3 e at most, in perchlorates, where our DFT code's match a calculation with all the electrons."}, "notes": ["Sites are numbered by element in the order of the structure's list, and are given only where an element's atoms differ by 0.05 e or more.", "A Bader charge is not an oxidation state: in a salt it's usually smaller, and in an alloy it also counts how the atoms share the space.", "Our own script averages the atoms' charges, and gives any maximum of the density on a bond between two like atoms of a non-metal or metalloid to those atoms.", "The remaining notes are on the crystal's structure and ground state.", "In a crystal of molecules, the gap in r²SCAN+rVV10 was typically 35 to 45% narrower than by G₀W₀ in our tests."], "structure": {"cell": {"a": 5.427, "b": 5.657, "c": 7.88, "alpha": 93.69, "beta": 107.52, "gamma": 113.83}, "sites": [["C", "2i", 0.0298, 0.161, 0.2556], ["C", "2i", 0.0791, 0.6478, 0.6873], ["C", "2i", 0.1721, 0.6252, 0.3937], ["C", "2i", 0.3028, 0.6286, 0.8521], ["H", "2i", 0.1111, 0.2184, 0.1466], ["H", "2i", 0.1476, 1.0385, 0.7931], ["H", "2i", 0.2015, 0.1592, 0.3706], ["H", "2i", 0.213, 0.5668, 0.9571], ["H", "2i", 0.3797, 0.4912, 0.8112], ["H", "2i", 0.3878, 0.9369, 0.6059], ["H", "2i", 0.4872, 0.8235, 0.9088], ["O", "2i", 0.3232, 0.7288, 0.303], ["N", "2i", 0.2181, 0.7494, 0.5575]], "relaxed_in": "r²SCAN+rVV10", "starting_structure": "a measured one from the Crystallography Open Database"}, "values": {"mean_charges_e": {"C": 0.47, "H": 0.1, "O": -1.26, "N": -1.33}, "charges_of_unlike_sites_e": {"C1": -0.01, "C2": 0.4, "C3": 1.54, "C4": -0.03, "H1": 0.04, "H2": 0.02, "H3": 0.03, "H4": 0.05, "H5": 0.03, "H6": 0.5, "H7": 0.02}, "mean_basin_volumes_Å3": {"C": 7.5, "H": 6.0, "O": 17.9, "N": 13.2}}, "ground_state": {"method": "r²SCAN+rVV10", "program": "our DFT code", "energy_above_hull_meV_per_atom": 93, "magnetic_order": "none"}, "notes_on_the_results": {"notes": ["The remaining notes are on the crystal's structure and ground state.", "Its volume ends 8% smaller than in the measured structure from which it began. The calculation leaves out thermal and zero-point expansion."]}, "run_times": {"this_property": ["Our DFT code, r²SCAN+rVV10 single point with Bader charges (26 atoms, 192 k-points): 9 s on 16 vCPUs (AMD EPYC)."]}}